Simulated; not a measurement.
{"formula": "Rb2Ti4H3F21", "space_group": "P-1", "property": "refractive index and optical absorption", "method": {"name": "r²SCAN by independent particles, moved to HSE06's gap, without excitons, local fields, phonons or spin–orbit coupling", "program": "dft", "known_error": "In our tests on 54 crystals with direct gaps over 1.2 eV, it missed the refractive index measured below the gap by 3% on average, while Abbe numbers were about a quarter too high, and absorption near the edge was often only half the measured."}, "notes": ["The onsets share the error of HSE06's gap. We have no test on such crystals, and in our tests on other compounds of early transition metals HSE06 was usually wider than the measured gap, mostly an edge of absorption, by 0.4 to 1.0 eV.", "Coordinates of k are in the reciprocal axes of the conventional cell.", "The remaining notes are on the crystal's structure and ground state.", "The gap of a halide in r²SCAN is typically 25 to 35% too narrow, by our tests."], "caution": "The crystal's structure or ground state is in some doubt; see the notes after the results.", "structure": {"cell": {"a": 10.182, "b": 10.404, "c": 10.501, "alpha": 89.9, "beta": 66.77, "gamma": 63.43}, "sites": [["Rb", "2i", 0.085, 0.1617, 0.358], ["Rb", "2i", 0.3248, 0.0817, 0.8944], ["Ti", "2i", 0.2006, 0.4015, 0.6067], ["Ti", "2i", 0.2163, 0.692, 0.8356], ["Ti", "2i", 0.3203, 0.5767, 0.2779], ["Ti", "2i", 0.3385, 0.8626, 0.5092], ["H", "2i", 0.1422, 0.4734, 1.0252], ["H", "2i", 0.3474, 0.8146, 0.1142], ["H", "2i", 0.3474, 0.2674, 0.1606], ["F", "2i", -0.0026, 0.5337, 0.6424], ["F", "2i", 0.0075, 0.8218, 0.8767], ["F", "2i", 0.1067, 0.6907, 0.3386], ["F", "2i", 0.1224, 0.979, 0.5651], ["F", "2i", 0.1643, 0.3073, 0.7462], ["F", "2i", 0.1695, 0.6145, 0.9903], ["F", "2i", 0.1411, 0.384, 0.0376], ["F", "2i", 0.2003, 0.5469, 0.7303], ["F", "2i", 0.2385, 0.2704, 0.4702], ["F", "2i", 0.2625, 0.8177, 0.8982], ["F", "2i", 0.2769, 0.507, 0.4545], ["F", "2i", 0.2822, 0.7444, 0.6475], ["F", "2i", 0.33, 0.9126, 0.1205], ["F", "2i", 0.3415, 0.4174, 0.1849], ["F", "2i", 0.3238, 0.7292, 0.3835], ["F", "2i", 0.3593, 0.9592, 0.6325], ["F", "2i", 0.3609, 0.1712, 0.1452], ["F", "2i", 0.3805, 0.6528, 0.1224], ["F", "2i", 0.4003, 0.9436, 0.3621], ["F", "2i", 0.4387, 0.297, 0.558], ["F", "2i", 0.4474, 0.5395, 0.7594]], "relaxed_in": "r²SCAN", "starting_structure": "a calculated one from the Materials Project"}, "values": {"refractive_index_at_long_wavelengths": 1.48, "electronic_permittivity": 2.19, "refractive_index_at_589_nm": 1.49, "refractive_index_at_589_nm_by_polarisation": {"at 46° from c": 1.49, "at 20° from a": 1.49, "at 20° from b": 1.5}, "birefringence_at_long_wavelengths": 0.015, "birefringence_at_589_nm": 0.016, "abbe_number": 51, "onset_of_direct_absorption_at_1_per_μm_eV": 7.1, "onset_above_band_gap_eV": 0.19, "onset_of_direct_absorption_at_10_per_μm_eV": 7.41, "direct_absorption_at_589_nm_per_μm": 0, "efficiency_of_an_ideal_solar_cell_0.5_μm_thick_by_direct_absorption_percent": 0.0}, "ground_state": {"method": "r²SCAN", "program": "dft", "energy_above_hull_meV_per_atom": 0, "magnetic_order": "none"}, "notes_on_the_results": {"notes": ["Every transition is moved up by 1.70 eV, which makes the least direct gap 6.92 eV, as in HSE06. That is also its band gap, to within 0.02 eV.", "The transition across r²SCAN's least direct gap, at the zone-boundary point k = (0, 0.5, 0), is forbidden or nearly so: its Kane energy 2|p|²/m is under 0.01 eV. The first transition at that point whose mean Kane energy is 1 eV or more lies 0.75 eV higher.", "Some polarisation reaches 1 per μm at 7.03 eV, and at 7.16 eV all of them do, a spread of 0.13 eV. The first polarisation lies at 21° from b and the last at 60° from a, 79° apart.", "Up to 14 eV, the mean ε₂, smoothed by 0.1 eV, has peaks of 5.7 at 7.8 eV, 1.8 at 9.9 eV, 3.5 at 10.8 eV and 1.3 at 12.4 eV.", "The remaining notes are on the crystal's structure and ground state.", "The crystal's relaxation moved far from the starting structure."]}, "run_times": {"this_property": ["HSE06 single point with band energies (60 atoms, 8 k-points, bands at 5 k-points): 63 s on 32 vCPUs (AMD EPYC).", "r²SCAN single point with independent-particle optics (60 atoms, 3×3×3 k-mesh, 442 bands, k·p interpolation between the k-points): 1.7 min on 16 vCPUs (AMD EPYC).", "r²SCAN single point with independent-particle optics (60 atoms, 3×3×3 k-mesh, 1 k-point for the optics, 156 empty bands): 72 s on 16 vCPUs (AMD EPYC).", "Together these used 80 vCPU-minutes."]}}